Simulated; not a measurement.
{"material": "amorphous SiO₂/largely crystalline HfO₂ with an oxide layer of 75% Tc and 25% B", "family": "dipole layers between amorphous silica and largely crystalline hafnia", "design": {"dopant": "B", "codopant": "Tc", "share": 75}, "added_cations_1e14_per_cm2": {"B": 1.81, "Tc": 5.44}, "method": "Learned potentials made this structure. NEP89 quenched the two films, and PET-MAD relaxed them, and then, with every mass set to 25 u, melted the middle of the stack at 5000 K, held it at 3200 K for 4.5 ps, cooled it to 1400 K in 9 ps and then to 100 K, and relaxed it. r²SCAN at 500 eV (PAW, Γ point, dipole correction) then relaxed it for up to 12 steps, towards 0.12 eV/Å. Atoms tagged 0 stayed where the potentials put them, and those tagged 2 moved as one body. The undoped stacks' and crystalline oxides' values were calculated beforehand in the DFT code, with the same PAW files. A threshold shift is the vacuum step of a blank, which is the same stack with a layer of HfO₂, less this stack's. In trials with Tc alone, no chain of bonds joined the silica to the hafnia in 8 of 11 cells. The shift of such a cell is that of two separate faces with the oxide between them, and not of a bonded gate stack.", "check_against_measurements": "This method missed its check: for six elements, differences between mean shifts were 0.32 V off, where 0.25 was allowed and predicting no change gives 0.44. That supports a large change's direction, and not its size. The other quantities are unchecked. No measured shift was compared for B. No measured shift was compared for Tc.", "limits": "There is no silicon channel, gate metal or fixed charge, and the layer was put at the interface by hand. The potentials have no explicit long-range electrostatics. PET-MAD's energies favour large dipoles more than r²SCAN's do, so it probably exaggerates differences between layers. The slab's free faces can set its gap. The melt's height is fixed by an assumed volume for each oxide, which the added thickness mostly repeats.", "note": "This is one small glass. Its step scatters from glass to glass by 0.6 to 1.2 V, depending on the layer, so only the mean of many is a prediction. A state's shares are as the DFT code divides it among the atoms, and another division would give other shares.", "zero_of_the_shifts": "The blank only adds HfO₂ to HfO₂, which should shift nothing, yet its vacuum step lies 0.26 ± 0.05 V from that of the stack with no layer, for an unknown cause. So the zero of these shifts is unsure by about that much, and those from the blank were mostly more negative than the measured ones.", "r2SCAN": {"vacuum_step_hafnia_less_silica_eV": -1.711, "slab_gap_eV": 2.031, "highest_filled_state_shares": {"O": 0.95, "Si": 0.0, "Hf": 0.05, "B": 0.0, "Tc": 0.0}, "lowest_empty_state_shares": {"O": 0.5, "Si": 0.01, "Hf": 0.01, "B": 0.0, "Tc": 0.49}, "threshold_shift_V": 0.066, "largest_force_left_eV_per_angstrom": 0.101, "dopants": {"B": {"effective_coordination_number": 2.98, "oxygen_bond_angstrom": 1.369, "share_of_its_oxygens_on_Si": 0.67, "share_of_its_oxygens_on_Hf": 0.17}, "Tc": {"effective_coordination_number": 3.88, "oxygen_bond_angstrom": 1.716, "share_of_its_oxygens_on_Si": 0.16, "share_of_its_oxygens_on_Hf": 0.28}}, "Si_O_Si_bridges": 44, "oxygens_on_one_Si": 8, "O_O_bonds": 0}, "structure_from_the_learned_potentials": {"cell_angstrom": [10.5, 10.5, 32.0], "elements": "O O O O O O Si Si Si O O O Si O Si Si Si Si O O O O O Si O O O Si O O Si O O O Si O O O Si O O Si O O O O O Si Si O Si O O O O O Si O O Si O Si O Si Si Si O O Si O O O O Hf Hf O Hf Hf O O Hf O O O Hf O O O O O O O Hf O Hf O O O O O Hf Hf O O O Hf Hf Hf O Hf O Hf O O O Hf O Hf O O O O O Hf O O O O O Hf O O Hf O Hf O O O Hf O O Hf Hf O B O O O O O Tc O O Tc O O O O O Tc O O O Tc O O O Tc O Tc O O B O O O", "tags": "11001100000011010001100001110101101101101100000100001011100001010101011112222112122221212122212121222122211211112112121221211112221211111111221211111111111111111111111111111111", "positions_angstrom": [[0.709, 5.746, 12.066], [3.115, 5.556, 10.907], [2.245, 6.961, 6.234], [9.739, 0.756, 5.448], [0.61, 1.108, 11.331], [6.648, 10.443, 10.725], [4.377, 3.445, 7.016], [8.325, 4.834, 6.796], [2.793, 5.748, 7.163], [3.972, 4.904, 6.384], [1.731, 2.239, 9.086], [9.006, 8.667, 5.776], [4.866, 0.445, 13.817], [4.386, 9.733, 12.844], [6.05, 4.673, 9.024], [7.016, 0.779, 12.09], [5.438, 9.182, 6.852], [8.047, 7.608, 6.573], [8.058, 1.578, 7.219], [1.672, 3.422, 11.4], [4.025, 7.969, 10.756], [2.16, 9.079, 7.985], [0.265, 2.458, 7.024], [9.608, 6.411, 8.807], [4.755, 3.789, 8.576], [7.145, 3.927, 10.037], [7.458, 3.945, 20.864], [0.666, 10.01, 11.481], [3.973, 8.956, 6.177], [8.777, 4.527, 12.12], [6.451, 1.424, 7.096], [7.978, 2.02, 11.702], [2.638, 5.878, 15.806], [10.213, 9.863, 7.655], [9.617, 5.901, 11.873], [9.809, 3.082, 10.168], [1.187, 9.284, 5.577], [5.505, 5.993, 9.779], [2.568, 4.512, 14.93], [9.506, 5.06, 7.909], [9.3, 6.198, 10.332], [2.059, 4.889, 11.905], [5.422, 9.258, 8.495], [1.712, 4.614, 7.635], [3.032, 2.526, 6.902], [6.487, 8.022, 6.446], [5.645, 2.652, 6.384], [3.982, 6.549, 9.971], [9.346, 2.083, 6.358], [3.34, 6.514, 8.475], [2.411, 8.58, 6.449], [6.914, 4.845, 7.643], [5.691, 1.435, 12.821], [8.411, 7.38, 8.182], [0.28, 9.409, 10.059], [7.602, 10.207, 13.137], [0.802, 2.449, 10.452], [0.404, 7.352, 8.578], [8.251, 6.157, 5.859], [1.647, 2.975, 7.657], [6.047, 0.08, 6.293], [3.686, 9.417, 11.419], [5.942, 1.275, 8.629], [8.387, 3.4, 10.971], [10.173, 9.781, 6.034], [5.537, 0.004, 9.544], [8.738, 3.546, 5.875], [4.105, 0.048, 10.323], [0.667, 8.96, 8.599], [1.647, 3.498, 18.038], [2.14, 9.501, 11.808], [2.74, 4.799, 13.374], [2.298, 1.62, 22.393], [2.058, 4.35, 25.02], [9.055, 4.344, 25.026], [0.306, 0.208, 24.728], [0.312, 6.933, 26.121], [7.139, 2.828, 22.425], [8.944, 0.893, 19.058], [7.309, 5.459, 24.741], [7.115, 7.877, 22.453], [7.309, 0.21, 24.735], [5.561, 5.79, 26.552], [0.291, 2.93, 24.537], [3.808, 1.68, 26.121], [5.517, 4.065, 22.895], [2.056, 0.54, 26.538], [10.421, 1.048, 21.552], [5.555, 2.978, 26.505], [7.649, 0.926, 16.577], [2.066, 8.233, 26.484], [3.825, 8.182, 24.533], [0.303, 1.682, 26.12], [3.323, 6.56, 20.108], [3.816, 6.935, 26.12], [7.209, 9.116, 20.88], [9.062, 8.23, 26.498], [0.34, 3.957, 20.89], [2.062, 5.793, 26.544], [2.05, 2.98, 26.487], [5.562, 9.595, 25.016], [0.39, 7.982, 22.422], [9.058, 0.535, 26.546], [3.811, 0.21, 24.726], [5.566, 8.232, 26.496], [9.044, 10.163, 20.816], [9.049, 5.05, 21.11], [5.561, 4.344, 25.029], [9.347, 7.051, 16.748], [5.707, 0.16, 21.203], [7.628, 1.074, 21.462], [3.466, 2.48, 18.957], [5.553, 0.535, 26.544], [4.648, 1.802, 20.425], [2.248, 6.845, 22.531], [7.306, 1.681, 26.128], [1.98, 9.338, 22.902], [9.057, 9.594, 25.019], [3.916, 1.787, 17.092], [9.064, 5.788, 26.55], [3.816, 2.931, 24.54], [8.522, 6.511, 22.33], [3.813, 5.457, 24.736], [1.932, 5.347, 21.197], [9.126, 9.192, 22.752], [6.912, 2.803, 18.381], [9.491, 3.756, 17.261], [9.049, 2.978, 26.504], [7.304, 2.928, 24.543], [2.06, 9.599, 25.013], [5.41, 6.936, 22.171], [0.308, 5.456, 24.735], [3.86, 8.106, 22.414], [3.81, 9.614, 21.003], [1.926, 0.1, 21.101], [9.103, 3.721, 22.864], [0.467, 9.198, 20.806], [8.762, 5.837, 19.187], [3.96, 2.872, 22.291], [5.466, 1.53, 22.698], [0.306, 8.181, 24.535], [7.314, 6.935, 26.127], [0.483, 2.708, 22.452], [7.315, 8.179, 24.538], [3.804, 2.121, 15.795], [1.04, 3.911, 15.235], [2.145, 1.139, 19.456], [5.842, 10.288, 14.939], [7.224, 8.7, 16.342], [6.442, 7.707, 13.979], [4.505, 6.114, 18.833], [0.828, 6.695, 18.545], [9.204, 7.184, 12.748], [2.349, 7.7, 15.516], [3.626, 3.467, 15.483], [9.02, 8.706, 14.497], [9.218, 8.643, 19.054], [6.209, 0.198, 18.963], [2.082, 4.147, 22.886], [7.42, 1.212, 18.22], [4.266, 4.503, 18.231], [0.222, 6.455, 21.115], [3.78, 8.467, 15.119], [9.691, 7.101, 18.387], [6.047, 6.255, 19.463], [1.642, 8.5, 16.813], [3.783, 1.247, 14.713], [0.483, 3.148, 16.812], [3.198, 3.845, 20.578], [7.189, 9.01, 14.697], [0.363, 1.497, 16.604], [4.378, 7.212, 17.565], [9.517, 8.428, 13.229], [1.312, 7.795, 14.195], [10.18, 9.416, 12.588], [5.568, 9.397, 22.922]]}, "structure_after_r2SCAN": {"cell_angstrom": [10.5, 10.5, 32.0], "elements": "O O O O O O Si Si Si O O O Si O Si Si Si Si O O O O O Si O O O Si O O Si O O O Si O O O Si O O Si O O O O O Si Si O Si O O O O O Si O O Si O Si O Si Si Si O O Si O O O O Hf Hf O Hf Hf O O Hf O O O Hf O O O O O O O Hf O Hf O O O O O Hf Hf O O O Hf Hf Hf O Hf O Hf O O O Hf O Hf O O O O O Hf O O O O O Hf O O Hf O Hf O O O Hf O O Hf Hf O B O O O O O Tc O O Tc O O O O O Tc O O O Tc O O O Tc O Tc O O B O O O", "tags": "11001100000011010001100001110101101101101100000100001011100001010101011112222112122221212122212121222122211211112112121221211112221211111111221211111111111111111111111111111111", "positions_angstrom": [[0.752, 5.686, 12.072], [3.14, 5.511, 10.906], [2.245, 6.961, 6.234], [9.739, 0.756, 5.448], [0.562, 1.099, 11.318], [6.741, 10.397, 10.683], [4.377, 3.445, 7.016], [8.325, 4.834, 6.796], [2.793, 5.748, 7.163], [3.972, 4.904, 6.384], [1.731, 2.239, 9.086], [9.006, 8.667, 5.776], [4.947, 0.299, 13.758], [4.468, 9.576, 12.815], [6.05, 4.673, 9.024], [7.109, 0.712, 12.063], [5.438, 9.182, 6.852], [8.047, 7.608, 6.573], [8.058, 1.578, 7.219], [1.686, 3.37, 11.394], [3.984, 7.946, 10.715], [2.16, 9.079, 7.985], [0.265, 2.458, 7.024], [9.608, 6.411, 8.807], [4.755, 3.789, 8.576], [7.148, 3.926, 10.038], [7.699, 3.417, 20.709], [0.7, 10.008, 11.485], [3.973, 8.956, 6.177], [8.803, 4.507, 12.111], [6.451, 1.424, 7.096], [8.008, 2.003, 11.68], [2.607, 5.631, 15.809], [10.213, 9.863, 7.655], [9.664, 5.87, 11.872], [9.815, 3.089, 10.141], [1.187, 9.284, 5.577], [5.511, 5.99, 9.78], [2.656, 4.282, 14.898], [9.506, 5.06, 7.909], [9.338, 6.188, 10.336], [2.096, 4.824, 11.903], [5.422, 9.258, 8.495], [1.712, 4.614, 7.635], [3.032, 2.526, 6.902], [6.487, 8.022, 6.446], [5.645, 2.652, 6.384], [3.981, 6.52, 9.964], [9.346, 2.083, 6.358], [3.34, 6.514, 8.475], [2.411, 8.58, 6.449], [6.914, 4.845, 7.643], [5.762, 1.314, 12.789], [8.411, 7.38, 8.182], [0.313, 9.392, 10.07], [7.727, 10.163, 13.11], [0.791, 2.432, 10.44], [0.404, 7.352, 8.578], [8.251, 6.157, 5.859], [1.647, 2.975, 7.657], [6.047, 0.08, 6.293], [3.72, 9.389, 11.395], [5.942, 1.275, 8.629], [8.397, 3.392, 10.957], [10.173, 9.781, 6.034], [5.59, -0.008, 9.546], [8.738, 3.546, 5.875], [4.179, 0.048, 10.351], [0.667, 8.96, 8.599], [1.834, 3.016, 17.953], [2.197, 9.585, 11.802], [2.794, 4.667, 13.36], [2.524, 1.023, 22.213], [2.283, 3.722, 24.861], [9.28, 3.716, 24.867], [0.531, -0.42, 24.569], [0.536, 6.305, 25.962], [7.374, 2.266, 22.249], [9.174, 0.391, 18.929], [7.534, 4.831, 24.582], [7.354, 7.298, 22.298], [7.534, -0.418, 24.576], [5.786, 5.162, 26.393], [0.516, 2.302, 24.378], [4.032, 1.052, 25.962], [5.739, 3.462, 22.733], [2.281, -0.088, 26.379], [10.652, 0.464, 21.394], [5.78, 2.35, 26.346], [7.971, 0.444, 16.402], [2.291, 7.605, 26.325], [4.05, 7.554, 24.374], [0.527, 1.054, 25.961], [3.623, 6.086, 20.147], [4.041, 6.307, 25.961], [7.427, 8.555, 20.736], [9.287, 7.603, 26.339], [0.589, 3.378, 20.758], [2.287, 5.166, 26.385], [2.275, 2.352, 26.328], [5.786, 8.967, 24.857], [0.6, 7.395, 22.249], [9.283, -0.093, 26.387], [4.036, -0.418, 24.567], [5.791, 7.604, 26.337], [9.259, 9.604, 20.663], [9.313, 4.484, 20.944], [5.786, 3.716, 24.87], [9.438, 6.569, 16.57], [5.93, -0.422, 21.049], [7.846, 0.517, 21.3], [3.7, 1.975, 18.864], [5.778, -0.093, 26.385], [4.907, 1.247, 20.276], [2.448, 6.244, 22.459], [7.53, 1.053, 25.969], [2.202, 8.738, 22.722], [9.282, 8.966, 24.86], [4.16, 1.532, 16.953], [9.289, 5.16, 26.391], [4.04, 2.303, 24.38], [8.83, 5.978, 22.157], [4.038, 4.829, 24.577], [2.176, 4.772, 21.108], [9.346, 8.627, 22.599], [7.125, 2.271, 18.24], [9.663, 3.051, 17.161], [9.274, 2.35, 26.345], [7.528, 2.3, 24.384], [2.284, 8.971, 24.854], [5.668, 6.33, 22.064], [0.533, 4.828, 24.576], [4.086, 7.48, 22.236], [4.042, 9.029, 20.841], [2.157, -0.498, 20.922], [9.332, 3.146, 22.702], [0.675, 8.618, 20.636], [9.065, 5.278, 19.012], [4.196, 2.26, 22.152], [5.693, 0.923, 22.552], [0.53, 7.553, 24.376], [7.539, 6.307, 25.968], [0.716, 2.105, 22.297], [7.54, 7.552, 24.379], [3.962, 1.943, 15.693], [1.19, 3.52, 15.191], [2.396, 0.616, 19.308], [5.89, 10.143, 14.91], [7.228, 8.39, 16.269], [6.623, 7.699, 13.781], [4.732, 5.77, 18.759], [1.024, 6.379, 18.281], [9.288, 7.156, 12.751], [2.551, 7.469, 15.468], [3.783, 3.304, 15.444], [9.123, 8.637, 14.528], [9.347, 8.134, 18.898], [6.484, -0.358, 18.758], [2.31, 3.532, 22.748], [7.672, 0.697, 18.046], [4.494, 4.16, 18.201], [0.504, 5.888, 20.902], [4.063, 8.034, 15.038], [9.857, 6.626, 18.191], [6.314, 6.004, 19.246], [1.941, 8.386, 16.734], [3.831, 1.108, 14.597], [0.71, 2.612, 16.707], [3.436, 3.296, 20.452], [7.288, 8.925, 14.68], [0.75, 0.975, 16.417], [4.394, 6.878, 17.542], [9.609, 8.387, 13.251], [1.536, 7.659, 14.143], [10.285, 9.373, 12.624], [5.784, 8.791, 22.756]]}, "run_times": ["melt and quench of 2 cells with the learned potential PET-MAD, 64 runs (176 atoms): 3,810 to 7,221 s each on 4 vCPUs (AMD EPYC).", "r²SCAN relaxation, 127 runs (176 atoms): 197 to 989 s each on 16 vCPUs (AMD EPYC, Intel Xeon).", "HSE06 single point, 3 runs (176 atoms): 1,290 to 1,454 s each on 16 vCPUs (AMD EPYC, Intel Xeon)."]}